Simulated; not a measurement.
{"formula": "SrAg2As2", "space_group": "I4/mmm", "property": "Bader charges", "method": {"name": "r²SCAN, with Bader's analysis of the density", "program": "our DFT code", "known_error": "In our tests on over 100 crystals, our DFT code's and VASP's mean charges of an element differed by 0.01 e in the median, and by about 0.3 e at most, in perchlorates, where our DFT code's match a calculation with all the electrons."}, "notes": ["A Bader charge is not an oxidation state: in a salt it's usually smaller, and in an alloy it also counts how the atoms share the space.", "Our own script averages the atoms' charges, and gives any maximum of the density on a bond between two like atoms of a non-metal or metalloid to those atoms.", "Electrons between the atoms, as in an electride, count as an atom's unless the density has a maximum there."], "structure": {"cell": {"a": 4.382, "c": 11.584}, "sites": [["Sr", "2a", 0, 0, 0], ["Ag", "4d", 0, 0.5, 0.25], ["As", "4e", 0, 0, 0.3888]], "relaxed_in": "r²SCAN", "starting_structure": "a calculated one from the Alexandria database"}, "values": {"mean_charges_e": {"Sr": 1.46, "Ag": -0.01, "As": -0.72}, "mean_basin_volumes_Å3": {"Sr": 19.5, "Ag": 20.5, "As": 25.3}}, "ground_state": {"method": "r²SCAN", "program": "our DFT code", "energy_above_hull_meV_per_atom": 41, "magnetic_order": "none"}, "run_times": {"this_property": ["Our DFT code, r²SCAN single point with Bader charges (5 atoms, 864 k-points): 14 s on 4 vCPUs (AMD EPYC)."]}}